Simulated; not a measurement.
{"material": "amorphous SiO₂/largely crystalline HfO₂ with an oxide layer of Tb, at 10.9×10¹⁴ cations/cm²", "family": "thinner and thicker dipole layers between amorphous silica and largely crystalline hafnia", "design": {"dopant": "Tb", "codopant": null, "share": 50, "cations": 12}, "added_cations_1e14_per_cm2": {"Tb": 10.88}, "method": "Learned potentials made this structure. NEP89 quenched the two films, and PET-MAD relaxed them, and then, with every mass set to 25 u, melted the middle of the stack at 5000 K, held it at 3200 K for 4.5 ps, cooled it to 1400 K in 9 ps and then to 100 K, and relaxed it. r²SCAN in our DFT code at 500 eV (PAW, Γ point, dipole correction) then relaxed it for up to 12 steps, towards 0.12 eV/Å. Atoms tagged 0 stayed where the potentials put them, and those tagged 2 moved as one body. The undoped stacks' and crystalline oxides' values were calculated beforehand in our DFT code, with the same PAW files. A threshold shift is the vacuum step of a blank, which is the same stack with a layer of HfO₂, less this stack's. The learned potential is poor for open 4f shells, so it melted Y in place of Tb, and only the DFT relaxation tells the two apart. There Tb is trivalent, with its 4f electrons held in the core, so their levels are left out of the gap. The blank's layer has as many cations as this one. What HSE06 adds to the blank is taken from a blank with eight. No cell was tested for whether bonds still join the silica to the hafnia.", "check_against_measurements": "At this dose the method failed its check. With La, Al and Y, mean shifts from the blank were 0.37 V off, where predicting no shift gives 0.29, though the three came out in the measured order. From the stack with no layer, which wasn't the check's zero, they were 0.20 V off. The measured values were interpolated or scaled from other doses, and the other elements and quantities are unchecked at this one. No measured shift was compared for Tb.", "limits": "There is no silicon channel, gate metal or fixed charge, and the layer was put at the interface by hand. The potentials have no explicit long-range electrostatics. PET-MAD's energies favour large dipoles more than r²SCAN's do, so it probably exaggerates differences between layers. The slab's free faces can set its gap. The melt's height is fixed by an assumed volume for each oxide, which the added thickness mostly repeats.", "note": "This is one small glass. Its step scatters from glass to glass by 0.6 to 1.2 V, depending on the layer, so only the mean of many is a prediction. A state's shares are as our DFT code divides it among the atoms, and another division would give other shares.", "caution": "Some of these results are doubtful; see the notes after them.", "zero_of_the_shifts": "The blank only adds HfO₂ to HfO₂, which should shift nothing, yet its vacuum step lies 0.41 ± 0.05 V from that of the stack with no layer, for an unknown cause. So the zero of these shifts is unsure by about that much, and those from the blank were mostly more negative than the measured ones.", "threshold_shift_of_all_cells_V": {"mean": -0.633, "standard_error": 0.089, "cells": 128, "mean_from_the_stack_with_no_layer": -0.223}, "r2SCAN": {"vacuum_step_hafnia_less_silica_eV": -1.459, "slab_gap_eV": 4.147, "highest_filled_state_shares": {"O": 0.95, "Si": 0.01, "Hf": 0.02, "Tb": 0.02}, "lowest_empty_state_shares": {"O": 0.56, "Si": 0.03, "Hf": 0.09, "Tb": 0.32}, "threshold_shift_V": 0.202, "largest_force_left_eV_per_angstrom": 0.055, "dopants": {"Tb": {"effective_coordination_number": 5.24, "oxygen_bond_angstrom": 2.283, "share_of_its_oxygens_on_Si": 0.4, "share_of_its_oxygens_on_Hf": 0.55}}, "Si_O_Si_bridges": 42, "oxygens_on_one_Si": 13, "O_O_bonds": 0}, "HSE06_on_that_structure": {"vacuum_step_hafnia_less_silica_eV": -1.572, "slab_gap_eV": 5.162}, "structure_from_the_learned_potentials": {"cell_angstrom": [10.5, 10.5, 30.0], "elements": "O Si Si O O Si Si O O Si O O Si O O O O O Si O O O O O O O O O Si O O Si O O O Si Si O O O Si O O O Si O O Si O O Si Si Si O Si O O O O Si O O Si Si Si O Si Si O O O O Hf Hf O Hf Hf O O O Hf Hf O O O O O O O O O O Hf O O O Hf Hf Hf O O O O O O Hf O Hf O O O O O O O O O Hf Hf Hf O O O Hf O O O Hf O O Hf Hf Hf O O Hf O O Hf O O Hf O Hf Tb Tb Tb O Tb O O O O Tb O O O O O Tb Tb O O Tb O Tb O O Tb O O O Tb Tb", "tags": "100010111110100100110000101010101110111100001000010111000110101000100110121112112212122212122221121221112221121211222221211111121211212222111122111111111111111111111111111111", "positions_angstrom": [[10.398, 10.324, 10.024], [2.773, 7.508, 5.888], [5.548, 6.995, 6.692], [3.584, 1.217, 7.633], [1.626, 8.663, 11.691], [3.217, 6.475, 8.398], [9.366, 5.83, 10.179], [2.225, 1.874, 9.705], [3.792, 10.279, 10.073], [3.268, 4.895, 11.626], [8.442, 2.473, 9.041], [2.497, 7.604, 7.488], [1.358, 1.026, 16.61], [8.548, 8.969, 5.73], [0.393, 4.509, 6.467], [2.167, 6.125, 11.898], [6.854, 7.806, 7.204], [10.115, 5.268, 8.83], [3.601, 1.12, 9.241], [7.706, 3.659, 15.538], [9.142, 8.653, 8.3], [6.147, 5.694, 5.931], [2.276, 0.732, 5.501], [8.913, 0.657, 7.267], [0.069, 2.753, 10.758], [10.33, 0.14, 5.123], [0.065, 0.746, 17.602], [8.212, 4.478, 7.174], [0.56, 9.976, 11.539], [4.796, 1.503, 5.351], [8.77, 4.493, 10.892], [2.027, 4.667, 6.42], [2.987, 6.997, 9.887], [1.349, 0.842, 11.977], [4.799, 2.158, 9.564], [0.05, 9.358, 8.721], [5.182, 3.688, 9.424], [1.582, 2.625, 16.331], [5.685, 1.189, 12.061], [4.425, 5.289, 12.7], [6.69, 4.342, 6.631], [7.545, 0.778, 5.007], [4.416, 7.71, 5.736], [2.776, 3.269, 6.011], [6.579, 2.468, 11.832], [5.593, 3.934, 7.773], [2.401, 5.958, 5.453], [9.656, 5.201, 7.282], [9.346, 6.672, 6.671], [8.143, 2.05, 11.586], [8.824, 0.057, 5.735], [1.556, 2.259, 11.105], [1.576, 7.312, 10.641], [0.829, 8.102, 9.375], [1.202, 10.078, 5.828], [2.55, 5.073, 7.909], [4.798, 6.534, 8.052], [8.099, 6.829, 10.251], [4.045, 4.678, 10.124], [6.364, 1.635, 5.764], [6.304, 3.695, 10.663], [6.475, 1.238, 7.346], [8.998, 2.905, 10.511], [3.366, 1.736, 6.118], [7.773, 1.135, 8.33], [0.888, 9.844, 7.419], [6.394, 3.963, 14.64], [8.456, 7.984, 6.996], [6.737, 3.186, 5.519], [2.432, 3.453, 11.836], [7.435, 0.071, 9.476], [1.851, 8.677, 5.235], [4.692, 8.546, 20.832], [4.515, 2.192, 24.567], [5.71, 10.006, 17.043], [7.945, 3.132, 20.906], [1.09, 8.458, 20.917], [2.764, 1.043, 24.991], [1.263, 10.273, 15.605], [2.807, 7.455, 20.541], [2.762, 10.109, 23.464], [6.268, 10.107, 23.462], [2.706, 4.219, 21.352], [4.515, 3.444, 22.986], [3.055, 5.158, 16.763], [6.267, 8.735, 24.932], [9.765, 8.734, 24.944], [8.026, 8.696, 22.981], [9.626, 2.074, 21.114], [2.763, 6.296, 24.993], [6.369, 9.812, 21.284], [4.515, 0.72, 23.177], [9.762, 4.854, 23.468], [8.014, 5.972, 23.173], [6.266, 1.042, 24.99], [5.09, 7.476, 18.964], [8.052, 8.547, 20.802], [4.514, 7.442, 24.564], [4.544, 3.454, 20.817], [1.007, 8.696, 22.981], [8.017, 3.446, 22.984], [1.003, 9.558, 19.227], [6.328, 7.304, 21.15], [5.044, 7.642, 15.961], [1.014, 0.723, 23.175], [2.761, 4.855, 23.471], [4.513, 5.969, 23.178], [2.729, 0.403, 19.453], [9.778, 9.859, 21.278], [6.266, 3.484, 24.939], [2.704, 9.941, 21.338], [8.017, 0.723, 23.172], [6.246, 8.265, 11.836], [9.942, 7.317, 20.773], [1.014, 3.445, 22.988], [2.76, 8.735, 24.932], [6.265, 6.294, 24.991], [8.017, 2.19, 24.566], [6.265, 4.856, 23.468], [9.742, 5.81, 19.372], [4.516, 8.694, 22.981], [5.963, 2.53, 17.694], [7.974, 7.156, 19.189], [7.582, 3.709, 17.592], [7.942, 4.572, 19.485], [1.203, 1.62, 19.961], [9.776, 4.669, 21.274], [8.016, 7.442, 24.564], [2.605, 8.263, 17.004], [9.76, 3.482, 24.942], [9.808, 0.701, 19.566], [4.004, 9.412, 16.073], [1.011, 7.443, 24.565], [6.212, 2.146, 20.756], [9.762, 6.29, 24.993], [9.765, 10.104, 23.466], [9.764, 1.039, 24.993], [1.012, 5.971, 23.177], [6.284, 5.912, 19.626], [6.223, 4.641, 21.341], [4.488, 9.974, 19.449], [0.877, 3.383, 20.859], [2.764, 3.485, 24.943], [1.014, 2.189, 24.57], [4.622, 9.824, 12.066], [6.768, 8.119, 17.343], [8.544, 6.049, 15.451], [4.949, 3.72, 15.321], [0.374, 8.74, 17.08], [4.549, 4.764, 19.255], [3.777, 2.155, 19.473], [9.309, 4.908, 17.317], [8.636, 6.565, 13.229], [7.996, 9.033, 10.787], [0.781, 4.375, 19.122], [6.627, 5.516, 17.476], [8.308, 2.079, 18.933], [6.625, 3.435, 13.14], [0.064, 6.534, 11.036], [3.932, 3.114, 17.33], [0.871, 4.702, 16.741], [9.781, 9.33, 12.303], [8.154, 9.855, 19.181], [6.298, 0.728, 18.988], [8.76, 7.986, 16.369], [0.122, 7.204, 13.192], [2.876, 0.712, 17.355], [6.442, 5.615, 14.426], [6.768, 6.084, 12.148], [0.295, 6.109, 15.073], [0.662, 6.793, 18.237], [4.0, 9.61, 14.144], [4.275, 5.894, 14.988], [3.054, 6.654, 18.453]]}, "structure_after_r2SCAN": {"cell_angstrom": [10.5, 10.5, 30.0], "elements": "O Si Si O O Si Si O O Si O O Si O O O O O Si O O O O O O O O O Si O O Si O O O Si Si O O O Si O O O Si O O Si O O Si Si Si O Si O O O O Si O O Si Si Si O Si Si O O O O Hf Hf O Hf Hf O O O Hf Hf O O O O O O O O O O Hf O O O Hf Hf Hf O O O O O O Hf O Hf O O O O O O O O O Hf Hf Hf O O O Hf O O O Hf O O Hf Hf Hf O O Hf O O Hf O O Hf O Hf Tb Tb Tb O Tb O O O O Tb O O O O O Tb Tb O O Tb O Tb O O Tb O O O Tb Tb", "tags": "100010111110100100110000101010101110111100001000010111000110101000100110121112112212122212122221121221112221121211222221211111121211212222111122111111111111111111111111111111", "positions_angstrom": [[10.398, 10.318, 10.016], [2.773, 7.508, 5.888], [5.548, 6.995, 6.692], [3.584, 1.217, 7.633], [1.545, 8.63, 11.67], [3.217, 6.475, 8.398], [9.276, 5.831, 10.13], [2.119, 1.873, 9.643], [3.651, 10.251, 9.996], [3.167, 4.87, 11.517], [8.444, 2.471, 9.035], [2.497, 7.604, 7.488], [1.12, 0.954, 16.273], [8.548, 8.969, 5.73], [0.393, 4.509, 6.467], [1.945, 5.983, 11.696], [6.854, 7.806, 7.204], [10.115, 5.268, 8.83], [3.505, 1.12, 9.223], [7.547, 3.595, 15.32], [9.142, 8.653, 8.3], [6.147, 5.694, 5.931], [2.276, 0.732, 5.501], [8.913, 0.657, 7.267], [0.028, 2.756, 10.791], [10.33, 0.14, 5.123], [-0.187, 0.668, 17.247], [8.212, 4.478, 7.174], [0.529, 9.981, 11.535], [4.796, 1.503, 5.351], [8.742, 4.499, 10.892], [2.027, 4.667, 6.42], [2.977, 7.029, 9.883], [1.338, 0.833, 11.957], [4.692, 2.155, 9.582], [0.05, 9.358, 8.721], [5.137, 3.659, 9.374], [1.331, 2.542, 15.976], [5.672, 1.088, 11.928], [4.263, 5.387, 12.592], [6.69, 4.342, 6.631], [7.545, 0.778, 5.007], [4.416, 7.71, 5.736], [2.776, 3.269, 6.011], [6.516, 2.4, 11.716], [5.593, 3.934, 7.773], [2.401, 5.958, 5.453], [9.656, 5.201, 7.282], [9.346, 6.672, 6.671], [8.107, 2.057, 11.582], [8.824, 0.057, 5.735], [1.513, 2.237, 11.077], [1.505, 7.295, 10.597], [0.842, 8.092, 9.313], [1.202, 10.078, 5.828], [2.55, 5.073, 7.909], [4.798, 6.534, 8.052], [7.952, 6.747, 10.066], [4.016, 4.672, 10.062], [6.364, 1.635, 5.764], [6.301, 3.646, 10.548], [6.475, 1.238, 7.346], [8.965, 2.911, 10.515], [3.366, 1.736, 6.118], [7.773, 1.135, 8.33], [0.888, 9.844, 7.419], [6.213, 3.929, 14.468], [8.456, 7.984, 6.996], [6.737, 3.186, 5.519], [2.435, 3.395, 11.79], [7.436, 0.067, 9.466], [1.851, 8.677, 5.235], [4.455, 8.496, 20.531], [4.274, 2.187, 24.254], [5.47, 10.103, 16.79], [7.748, 3.112, 20.624], [0.827, 8.436, 20.612], [2.523, 1.039, 24.678], [1.071, 10.188, 15.277], [2.565, 7.447, 20.313], [2.521, 10.105, 23.151], [6.026, 10.103, 23.149], [2.482, 4.196, 21.036], [4.274, 3.44, 22.672], [2.818, 5.085, 16.521], [6.026, 8.73, 24.619], [9.524, 8.729, 24.63], [7.785, 8.692, 22.668], [9.43, 2.049, 20.812], [2.522, 6.291, 24.68], [6.11, 9.81, 20.962], [4.274, 0.716, 22.863], [9.521, 4.85, 23.155], [7.773, 5.968, 22.86], [6.025, 1.038, 24.677], [4.831, 7.431, 18.68], [7.817, 8.525, 20.503], [4.273, 7.438, 24.251], [4.331, 3.438, 20.527], [0.766, 8.692, 22.668], [7.776, 3.442, 22.67], [0.761, 9.552, 18.926], [6.106, 7.291, 20.842], [4.949, 7.704, 15.723], [0.773, 0.719, 22.862], [2.52, 4.851, 23.158], [4.272, 5.965, 22.864], [2.482, 0.368, 19.17], [9.542, 9.858, 20.957], [6.025, 3.48, 24.625], [2.418, 9.96, 21.036], [7.776, 0.719, 22.859], [6.157, 8.213, 11.678], [9.664, 7.308, 20.544], [0.772, 3.441, 22.675], [2.519, 8.731, 24.619], [6.024, 6.29, 24.678], [7.776, 2.186, 24.253], [6.024, 4.852, 23.154], [9.504, 5.809, 19.107], [4.275, 8.69, 22.668], [5.753, 2.544, 17.494], [7.754, 7.127, 18.898], [7.386, 3.654, 17.35], [7.705, 4.55, 19.216], [0.964, 1.657, 19.537], [9.554, 4.646, 20.961], [7.775, 7.438, 24.25], [2.414, 8.14, 16.691], [9.519, 3.478, 24.629], [9.584, 0.681, 19.245], [3.789, 9.404, 15.861], [0.77, 7.439, 24.252], [6.013, 2.153, 20.524], [9.52, 6.286, 24.68], [9.524, 10.1, 23.153], [9.523, 1.035, 24.68], [0.771, 5.966, 22.864], [6.046, 5.887, 19.297], [5.973, 4.652, 21.032], [4.209, 9.886, 19.124], [0.66, 3.37, 20.54], [2.523, 3.48, 24.63], [0.773, 2.185, 24.257], [4.554, 9.747, 11.926], [6.602, 8.253, 17.119], [8.297, 6.068, 15.287], [4.77, 3.699, 15.141], [0.164, 8.694, 16.793], [4.311, 4.71, 18.939], [3.616, 2.058, 19.23], [9.104, 4.919, 17.11], [8.422, 6.661, 13.063], [7.97, 8.952, 10.728], [0.602, 4.397, 18.822], [6.423, 5.482, 17.179], [8.11, 2.057, 18.645], [6.395, 3.409, 12.974], [-0.136, 6.701, 10.978], [3.709, 3.056, 17.074], [0.647, 4.6, 16.45], [9.716, 9.407, 12.291], [7.889, 9.817, 18.866], [6.013, 0.714, 18.779], [8.562, 8.039, 16.112], [-0.09, 7.323, 13.134], [2.62, 0.662, 17.062], [6.284, 5.571, 14.252], [6.596, 6.032, 11.963], [0.071, 6.154, 14.958], [0.443, 6.854, 18.103], [3.802, 9.59, 13.952], [4.132, 5.92, 14.868], [2.774, 6.567, 18.233]]}, "notes_on_the_results": {"known_limit": "Where our DFT code holds a lanthanide's 4f shell in the core, it uses pslibrary's PAW files with an added f projector. That projector was set by agreement with VASP, so a repeat in VASP isn't wholly independent. "}, "run_times": ["melt and quench of 2 cells with the learned potential PET-MAD, 64 runs (174 atoms): 2,714 to 5,619 s each on 4 vCPUs (AMD EPYC, Intel Xeon).", "r²SCAN relaxation in our DFT code, 128 runs (174 atoms): 144 to 793 s each on 16 vCPUs (AMD EPYC, Intel Xeon).", "HSE06 single point in our DFT code, 4 runs (174 atoms): 538 to 1,112 s each on 16 vCPUs (AMD EPYC, Intel Xeon)."]}